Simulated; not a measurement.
{"material": "amorphous Sb₄₀Te₆₀", "family": "selector and phase-change alloys", "design": {"base": "Te", "second": "Sb", "second_percent": 40, "third": null, "third_percent": 0, "fourth": null, "fourth_percent": 0}, "nominal_atomic_percent": {"Sb": 40.0, "Te": 60.0}, "method": "One cell of this glass, which learned potentials quenched from the melt and DFT then relaxed. One cell's values scatter about the glass's. The melts were cooled under a load, which was chosen to bring six trial glasses near their measured densities. So fast a quench leaves more disorder than a real glass has, and the composition may really crystallise or unmix. VASP then calculated the cells in r²SCAN+rVV10 at one k-point, without spin. A cell counts as relaxed if no force is over 0.15 eV/Å. A learned potential proposes how the ions follow a strain or a field, and directions in which it slides are pinned. That can leave one cell's modulus a fifth too high. The moduli are Voigt's averages, an upper bound. Neighbours are counted within 0.4 Å of the sum of their covalent radii but not across four-membered rings, and their means are over the atoms. The mean bond length averages each kind of bond's median. The formation energy is from the elements' crystals and molecules, whose runs had their own cutoff and k-meshes, with no correction. The electrons' responses are plain r²SCAN's. The spectrum is of independent electrons on a finer mesh, with the empty bands raised by HSE06's shift. Tauc's line is fitted where α is 100,000 to 400,000 per cm. The index is at 1550 nm, from that spectrum alone. The index leaves out the defects' absorption, below the Tauc gap or under 0.25 eV in r²SCAN. A nearly gapless cell's index can be a fifth from the others'.", "check_against_measurements": {"summary": "Against measurements on chalcogenide films and glasses, this method's mean error, and its root-mean-square error in a change, were: density 3% low and 4% (32 cases, and 1 with no value); Young's modulus 14% low and 20% (32 cases); index 7% high and 11% (18 cases); dielectric constant κ 4% high and 24% (8 cases, and 2 with no value); Tauc gap 22% low and 29% (27 cases). Over amorphous materials of all sorts, they were 1% high and 2% for 50 bond lengths, and 1% high and 13% for 53 coordination numbers. Between like materials the Tauc gap did no better than predicting no change. There were too few cases to judge dielectric constant κ. No formation energy or thermal conductivity was compared.", "properties": {"density": {"bar": "met", "least_change_taken_as_resolved": "10%"}, "Young's modulus": {"bar": "missed, with an error in a change of 20%, against a bar of 13% and 44% for predicting no change", "least_change_taken_as_resolved": "22%"}, "refractive index": {"bar": "missed, with an error in a change of 11%, against a bar of 3.5% and 22% for predicting no change", "least_change_taken_as_resolved": "13%"}, "mean bond length": {"bar": "missed, with an error in a change of 2.7% among films, against a bar of 2% and 22% for predicting no change", "least_change_taken_as_resolved": "4%"}, "mean coordination number": {"bar": "missed, with an error in a change of 13% (15% among films), against a bar of 10% and 69% for predicting no change", "least_change_taken_as_resolved": "17%"}}, "failed": {"Tauc gap, between like materials": "an error in a change of 29%, against a bar of 9% and 24% for predicting no change"}}, "atoms_in_the_cell": {"Sb": 40, "Te": 60}, "density_g_per_cm3": 5.932, "youngs_modulus_gpa": 20.769, "mean_coordination": 2.72, "mean_bond_length_angstrom": 2.916, "formation_energy_ev_per_atom": -0.0, "bulk_modulus_gpa": 19.279, "shear_modulus_gpa": 7.864, "failures": [], "structure_from_the_learned_potential": {"cubic_cell_side_angstrom": 15.06, "positions_angstrom": {"Sb": [[10.361, 12.408, 13.418], [2.355, 4.251, 7.778], [1.185, 12.553, 0.804], [2.938, 4.136, 11.871], [13.157, 0.83, 14.59], [9.031, 5.144, 11.348], [13.816, 6.792, 6.618], [6.906, 2.483, 2.728], [11.036, 5.707, 3.738], [7.02, 1.696, 10.101], [9.801, 0.237, 0.599], [4.763, 0.97, 6.836], [6.855, 3.133, 13.311], [7.417, 7.317, 6.325], [8.428, 13.113, 2.077], [6.493, 11.887, 10.513], [10.832, 4.566, 0.483], [7.211, 7.613, 13.925], [0.705, 10.904, 12.176], [11.823, 1.363, 9.581], [8.921, 13.287, 9.532], [0.649, 0.462, 10.47], [14.202, 13.896, 6.866], [14.7, 5.809, 14.197], [14.952, 1.59, 3.984], [2.828, 11.396, 8.362], [0.992, 1.497, 14.384], [10.867, 8.931, 0.706], [4.221, 10.805, 14.3], [10.223, 4.57, 7.582], [6.387, 12.035, 6.03], [3.279, 7.929, 5.952], [3.26, 2.744, 4.014], [12.728, 13.081, 1.848], [10.739, 12.743, 5.797], [1.797, 7.059, 2.377], [1.426, 7.544, 10.134], [4.466, 0.099, 11.906], [13.239, 10.142, 8.959], [8.81, 9.184, 4.511]], "Te": [[11.139, 6.881, 13.754], [2.283, 6.53, 13.45], [0.668, 9.129, 7.786], [3.892, 6.369, 8.747], [0.28, 3.11, 11.962], [8.822, 7.453, 2.156], [6.916, 0.592, 0.568], [5.85, 5.589, 12.292], [12.663, 4.283, 5.822], [8.58, 4.924, 4.986], [7.532, 4.329, 9.071], [12.785, 11.359, 14.425], [11.62, 4.508, 10.208], [5.399, 9.694, 7.512], [4.619, 13.579, 9.2], [14.171, 7.407, 1.441], [14.958, 5.253, 9.021], [11.694, 2.967, 13.385], [1.94, 14.985, 6.199], [14.819, 11.538, 3.016], [7.891, 4.594, 0.47], [14.058, 8.715, 11.63], [8.688, 10.458, 14.699], [11.958, 8.192, 4.606], [1.53, 9.839, 14.774], [8.93, 10.988, 7.18], [2.408, 9.501, 3.58], [10.465, 2.046, 2.632], [11.817, 13.652, 8.495], [9.35, 0.556, 11.328], [10.448, 1.814, 7.042], [2.988, 12.519, 5.497], [14.446, 1.65, 8.053], [4.066, 2.333, 13.898], [5.393, 6.747, 4.493], [3.17, 9.998, 11.081], [6.474, 8.729, 11.361], [11.783, 7.727, 8.47], [13.146, 11.065, 6.089], [13.246, 14.666, 11.892], [10.253, 11.145, 10.915], [6.491, 13.14, 13.05], [10.659, 11.455, 3.002], [7.609, 0.682, 7.501], [4.637, 4.04, 1.954], [2.134, 13.968, 12.846], [1.588, 0.35, 2.103], [5.056, 3.703, 6.066], [3.418, 2.04, 9.52], [5.094, 0.481, 3.929], [3.927, 12.543, 1.478], [6.446, 10.595, 3.619], [12.75, 14.98, 4.505], [0.415, 12.68, 9.399], [0.833, 3.923, 0.957], [5.212, 8.509, 0.631], [1.444, 5.679, 4.897], [8.943, 7.862, 10.391], [8.311, 14.45, 4.556], [13.29, 2.957, 1.967]]}}, "structure_relaxed_by_dft": {"cubic_cell_side_angstrom": 15.192, "positions_angstrom": {"Sb": [[10.606, 12.458, 13.532], [2.184, 4.289, 7.826], [1.192, 12.653, 0.782], [3.082, 4.131, 12.002], [13.271, 0.862, 14.761], [9.068, 5.188, 11.491], [13.789, 6.937, 6.736], [6.973, 2.497, 2.756], [11.045, 5.655, 3.767], [7.134, 1.593, 10.113], [9.915, 0.144, 0.63], [4.769, 1.044, 6.816], [7.044, 3.037, 13.54], [7.433, 7.408, 6.361], [8.534, 13.12, 2.081], [6.536, 11.968, 10.625], [10.981, 4.629, 0.423], [7.27, 7.696, 14.074], [0.762, 11.076, 12.212], [11.93, 1.311, 9.707], [9.028, 13.29, 9.665], [0.697, 0.465, 10.617], [14.351, 13.952, 6.971], [14.849, 5.817, 14.222], [15.035, 1.655, 4.04], [2.907, 11.476, 8.416], [0.971, 1.55, 14.608], [10.993, 8.997, 0.838], [4.313, 10.857, 14.422], [10.218, 4.787, 7.761], [6.367, 12.178, 6.043], [3.244, 8.002, 5.898], [3.294, 2.847, 3.95], [12.903, 13.203, 1.92], [10.804, 12.933, 5.821], [1.867, 7.133, 2.326], [1.4, 7.636, 10.187], [4.579, 0.003, 11.928], [13.428, 10.243, 9.067], [8.865, 9.312, 4.573]], "Te": [[11.183, 6.943, 13.938], [2.264, 6.597, 13.422], [0.68, 9.24, 7.787], [3.77, 6.427, 8.73], [0.38, 3.091, 12.12], [8.859, 7.569, 2.247], [7.034, 0.581, 0.594], [5.98, 5.553, 12.542], [12.646, 4.356, 5.974], [8.566, 5.016, 5.071], [7.535, 4.3, 9.236], [12.945, 11.402, 14.656], [11.619, 4.58, 10.297], [5.47, 9.845, 7.607], [4.821, 13.696, 9.168], [14.392, 7.421, 1.363], [15.014, 5.334, 9.18], [11.812, 2.947, 13.467], [2.055, 0.014, 6.442], [14.985, 11.591, 3.006], [8.051, 4.585, 0.525], [14.187, 8.877, 11.678], [8.884, 10.531, 14.843], [12.083, 8.136, 4.481], [1.596, 9.979, 14.854], [8.927, 11.226, 7.22], [2.522, 9.582, 3.494], [10.622, 1.862, 2.733], [11.913, 13.794, 8.527], [9.315, 0.462, 11.502], [10.432, 1.976, 7.112], [2.898, 12.69, 5.609], [14.44, 1.652, 8.238], [4.258, 2.29, 14.008], [5.431, 6.832, 4.505], [3.193, 10.035, 11.152], [6.582, 8.744, 11.505], [11.7, 7.987, 8.394], [13.211, 11.26, 6.136], [13.425, 14.828, 12.069], [10.51, 11.197, 11.051], [6.48, 13.334, 13.127], [10.797, 11.557, 3.05], [7.954, 0.635, 7.554], [4.798, 4.129, 1.923], [2.242, 14.036, 12.893], [1.526, 0.342, 2.205], [4.975, 3.796, 6.106], [3.357, 2.18, 9.499], [5.055, 0.559, 3.904], [3.955, 12.709, 1.376], [6.493, 10.654, 3.658], [12.923, 15.055, 4.615], [0.398, 12.727, 9.514], [0.768, 3.97, 0.922], [5.279, 8.583, 0.662], [1.398, 5.865, 4.866], [9.043, 7.893, 10.51], [8.294, 14.511, 4.496], [13.266, 2.924, 2.064]]}}, "run_times": ["melt and quench on a learned NEP in LAMMPS, and an anneal on PET-MAD-S 1.6, 6 runs (100 atoms): 768 to 848 s each on 4 vCPUs (Intel Xeon).", "r²SCAN+rVV10 relaxation in VASP, 5 runs (100 atoms): 998 to 1,172 s each on 16 vCPUs (AMD EPYC, Intel Xeon).", "r²SCAN response to a field in VASP, 2 runs (100 atoms): 3,761 to 6,747 s each on 16 vCPUs (AMD EPYC, Intel Xeon).", "r²SCAN+rVV10 force constants in VASP, 2 runs (100 atoms): 703 to 732 s each on 16 vCPUs (AMD EPYC).", "r²SCAN+rVV10 elastic constants in VASP, 5 runs (100 atoms): 832 to 1,507 s each on 16 vCPUs (AMD EPYC, Intel Xeon).", "HSE06 levels in VASP, 3 runs (100 atoms): 213 to 286 s each on 16 vCPUs (AMD EPYC).", "r²SCAN optical spectrum in VASP, 3 runs (100 atoms): 654 to 739 s each on 16 vCPUs (AMD EPYC).", "r²SCAN response to a field in VASP, with no result: 53 s on 16 vCPUs (Intel Xeon)."]}